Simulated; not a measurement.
{"formula": "TbMnGe", "space_group": "Pnma", "property": "a calculation that gave no result", "of": {"calculation": "the Boltzmann equation for a magnet"}, "method": {"name": "An attempt at harmonic phonons and their coupling to each spin's electrons by linear response in PBEsol, without spin–orbit coupling, and then at the Boltzmann equation", "program": "our DFT code"}, "notes": ["The remaining notes are on the crystal's structure and ground state.", "Tb is calculated as trivalent, with its 4f electrons held in the core, so their moment and levels are left out. Its PAW file is pslibrary's, regenerated with an added f projector that was set by agreement with VASP.", "A non-collinear magnetic order, of which none was calculated, may be lower.", "r²SCAN can give a metal moments that are too large, or that the real one lacks, and can choose the wrong order.", "r²SCAN's large moments on Mn made several metals' volumes over 5% too large in our tests."], "caution": "The crystal's structure or ground state is in some doubt; see the notes after the results.", "structure": {"cell": {"a": 7.116, "b": 4.149, "c": 8.156}, "sites": [["Tb", "4c", 0.0221, 0.25, 0.1757], ["Mn", "4c", 0.1398, 0.25, 0.5584], ["Ge", "4c", 0.2754, 0.25, 0.8807]], "relaxed_in": "r²SCAN", "starting_structure": "a calculated one from the Materials Project"}, "ground_state": {"method": "r²SCAN", "program": "our DFT code", "energy_above_hull_meV_per_atom": 0, "magnetic_order_without_4f_moments": "antiferromagnetic"}, "notes_on_the_results": {"notes": ["It was stopped before it finished.", "The remaining notes are on the crystal's structure and ground state.", "Learned potentials relaxed some other structures of this formula and put them higher, and DFT didn't calculate them, so one may still be lower.", "In its magnetic order, a distortion strains the crystal by up to 0.4% and shifts atoms by up to 0.01 Å, which is averaged out in the structure that is given."]}, "run_times": {"this_calculation": ["Our DFT code, PBEsol single point (24 atoms, 24 k-points, spin-polarised): 1.7 min on 4 vCPUs (Intel Xeon).", "Our DFT code, PBEsol single point (24 atoms, 192 k-points, spin-polarised): 2.2 min on 16 vCPUs (Intel Xeon).", "Our DFT code, PBEsol relaxation (24 atoms, 84 k-points, spin-polarised, 10 steps): 9.2 min on 16 vCPUs (Intel Xeon).", "Our DFT code, PBEsol DFPT electron–phonon coupling with its ground state and Boltzmann resistivity, unfinished (24 atoms, 108 k-points, 4-point q-mesh, spin-polarised): 20 h on 60 vCPUs (Intel Xeon).", "Together these used 1203 vCPU-hours."]}}